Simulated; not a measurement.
{"series": "Ions by the loss of vinyl from M(vinyl)(NMe2)3, in the gas", "what_changes": "the central atom, M", "about": "These values are gathered from the members' own records, and the series may have further members that aren't given here. A pair of members is compared in the methods that have both. The methods disagree on it if two put it in opposite orders, each by more than any stated margin, and it's otherwise too close to tell if one is within that margin. Signs are counted likewise. A percentage is null where the mean size is within the margin. Agreement between methods doesn't show that they're right.", "quantities": [{"quantity": "the threshold at 0 K of dissociative attachment, with the electron on what is lost, in eV", "methods_and_checks": ["A threshold is the least energy that an electron has to bring for the parts at rest, with no barrier or resonance calculated, and a negative one means that the step gives out energy. Single points in PySCF, in a triple-zeta basis with diffuse functions (quadruple zeta for CCSD(T)), on ωB97X-D3(BJ) structures, with a shared spin–orbit shift and, unless the value is vertical, zero-point energy. A member may never have been made. Each ion has the lowest form that any start reached. Other isomers weren't searched for, and may lie lower. Thresholds of attachment aren't checked against measurements."], "members": [{"member": "e⁻ + Ti(vinyl)(NMe2)3 → Ti(NMe2)3 + C2H3⁻", "ωB97M-V": 2.38, "PBE0-D3(BJ)": 2.54, "r²SCAN-D4": 2.64, "B2GP-PLYP-D3(BJ)": 2.79}, {"member": "e⁻ + Zr(vinyl)(NMe2)3 → Zr(NMe2)3 + C2H3⁻", "ωB97M-V": 2.91, "PBE0-D3(BJ)": 2.93, "r²SCAN-D4": 2.84, "B2GP-PLYP-D3(BJ)": 3.04}, {"member": "e⁻ + Hf(vinyl)(NMe2)3 → Hf(NMe2)3 + C2H3⁻", "ωB97M-V": 3.27, "PBE0-D3(BJ)": 3.24, "r²SCAN-D4": 3.17, "B2GP-PLYP-D3(BJ)": 3.35}], "agreement": {"margin": 0.05, "all methods": {"on_each_member's_sign": {"agree": 3, "disagree": 0}, "on_each_pair's_order": {"agree": 3, "disagree": 0}}, "PBE0-D3(BJ) against ωB97M-V": {"on_each_member's_sign": {"agree": 3, "disagree": 0}, "on_each_pair's_order": {"agree": 3, "disagree": 0}, "mean_difference": 0.05, "mean_absolute_difference_as_percent_of_the_mean_size": 2.5, "mean_absolute_difference_in_changes_between_members_as_percent_of_their_mean_size": 21.3}, "r²SCAN-D4 against ωB97M-V": {"on_each_member's_sign": {"agree": 3, "disagree": 0}, "on_each_pair's_order": {"agree": 3, "disagree": 0}, "mean_difference": 0.03, "mean_absolute_difference_as_percent_of_the_mean_size": 5.0, "mean_absolute_difference_in_changes_between_members_as_percent_of_their_mean_size": 40.4}, "B2GP-PLYP-D3(BJ) against ωB97M-V": {"on_each_member's_sign": {"agree": 3, "disagree": 0}, "on_each_pair's_order": {"agree": 3, "disagree": 0}, "mean_difference": 0.207, "mean_absolute_difference_as_percent_of_the_mean_size": 7.2, "mean_absolute_difference_in_changes_between_members_as_percent_of_their_mean_size": 37.1}}}, {"quantity": "the threshold at 0 K of dissociative ionisation, in eV", "methods_and_checks": ["A threshold is the least energy that an electron has to bring for the parts at rest, with no barrier or resonance calculated, and a negative one means that the step gives out energy. Single points in PySCF, in a triple-zeta basis with diffuse functions (quadruple zeta for CCSD(T)), on ωB97X-D3(BJ) structures, with a shared spin–orbit shift and, unless the value is vertical, zero-point energy. A member may never have been made. Each ion has the lowest form that any start reached. Other isomers weren't searched for, and may lie lower. The check that follows covers only the members that are marked as within it. On 16 measured thresholds of dissociative ionisation (of halomethanes, three hydrides and three carbonyls), ωB97M-V is off by a mean of 0.25 eV (2.1%), which passes the limit of 3% that was set beforehand, as do its trends."], "members": [{"member": "e⁻ + Ti(vinyl)(NMe2)3 → Ti(NMe2)3⁺ + C2H3 + 2 e⁻", "ωB97M-V": 8.84, "PBE0-D3(BJ)": 8.67, "r²SCAN-D4": 8.5, "B2GP-PLYP-D3(BJ)": 8.69}, {"member": "e⁻ + Zr(vinyl)(NMe2)3 → Zr(NMe2)3⁺ + C2H3 + 2 e⁻", "ωB97M-V": 8.78, "PBE0-D3(BJ)": 8.6, "r²SCAN-D4": 8.45, "B2GP-PLYP-D3(BJ)": 8.71}, {"member": "e⁻ + Hf(vinyl)(NMe2)3 → Hf(NMe2)3⁺ + C2H3 + 2 e⁻", "ωB97M-V": 9.2, "PBE0-D3(BJ)": 9.0, "r²SCAN-D4": 8.88, "B2GP-PLYP-D3(BJ)": 9.12}], "agreement": {"margin": 0.05, "all methods": {"on_each_member's_sign": {"agree": 3, "disagree": 0}, "on_each_pair's_order": {"agree": 2, "disagree": 0, "too_close_to_tell": 1}}, "PBE0-D3(BJ) against ωB97M-V": {"on_each_member's_sign": {"agree": 3, "disagree": 0}, "on_each_pair's_order": {"agree": 3, "disagree": 0}, "mean_difference": -0.183, "mean_absolute_difference_as_percent_of_the_mean_size": 2.1, "mean_absolute_difference_in_changes_between_members_as_percent_of_their_mean_size": 7.1}, "r²SCAN-D4 against ωB97M-V": {"on_each_member's_sign": {"agree": 3, "disagree": 0}, "on_each_pair's_order": {"agree": 2, "disagree": 0, "too_close_to_tell": 1}, "mean_difference": -0.33, "mean_absolute_difference_as_percent_of_the_mean_size": 3.7, "mean_absolute_difference_in_changes_between_members_as_percent_of_their_mean_size": 4.8}, "B2GP-PLYP-D3(BJ) against ωB97M-V": {"on_each_member's_sign": {"agree": 3, "disagree": 0}, "on_each_pair's_order": {"agree": 2, "disagree": 0, "too_close_to_tell": 1}, "mean_difference": -0.1, "mean_absolute_difference_as_percent_of_the_mean_size": 1.1, "mean_absolute_difference_in_changes_between_members_as_percent_of_their_mean_size": 19.0}}}, {"quantity": "the threshold at 0 K of dissociative attachment, with the electron on what remains, in eV", "methods_and_checks": ["A threshold is the least energy that an electron has to bring for the parts at rest, with no barrier or resonance calculated, and a negative one means that the step gives out energy. Single points in PySCF, in a triple-zeta basis with diffuse functions (quadruple zeta for CCSD(T)), on ωB97X-D3(BJ) structures, with a shared spin–orbit shift and, unless the value is vertical, zero-point energy. A member may never have been made. Each ion has the lowest form that any start reached. Other isomers weren't searched for, and may lie lower. Thresholds of attachment aren't checked against measurements."], "members": [{"member": "e⁻ + Ti(vinyl)(NMe2)3 → Ti(NMe2)3⁻ + C2H3", "note": "The singlet of Ti(NMe2)3⁻ lies too close to its triplet to be sure of its spin.", "ωB97M-V": 3.05, "PBE0-D3(BJ)": 2.99, "r²SCAN-D4": 3.09, "B2GP-PLYP-D3(BJ)": 3.43}, {"member": "e⁻ + Zr(vinyl)(NMe2)3 → Zr(NMe2)3⁻ + C2H3", "ωB97M-V": 3.53, "PBE0-D3(BJ)": 3.38, "r²SCAN-D4": 3.24, "B2GP-PLYP-D3(BJ)": 3.43}, {"member": "e⁻ + Hf(vinyl)(NMe2)3 → Hf(NMe2)3⁻ + C2H3", "ωB97M-V": 3.85, "PBE0-D3(BJ)": 3.66, "r²SCAN-D4": 3.55, "B2GP-PLYP-D3(BJ)": 3.74}], "agreement": {"margin": 0.05, "all methods": {"on_each_member's_sign": {"agree": 3, "disagree": 0}, "on_each_pair's_order": {"agree": 2, "disagree": 0, "too_close_to_tell": 1}}, "PBE0-D3(BJ) against ωB97M-V": {"on_each_member's_sign": {"agree": 3, "disagree": 0}, "on_each_pair's_order": {"agree": 3, "disagree": 0}, "mean_difference": -0.133, "mean_absolute_difference_as_percent_of_the_mean_size": 3.8, "mean_absolute_difference_in_changes_between_members_as_percent_of_their_mean_size": 16.3}, "r²SCAN-D4 against ωB97M-V": {"on_each_member's_sign": {"agree": 3, "disagree": 0}, "on_each_pair's_order": {"agree": 3, "disagree": 0}, "mean_difference": -0.183, "mean_absolute_difference_as_percent_of_the_mean_size": 6.0, "mean_absolute_difference_in_changes_between_members_as_percent_of_their_mean_size": 42.5}, "B2GP-PLYP-D3(BJ) against ωB97M-V": {"on_each_member's_sign": {"agree": 3, "disagree": 0}, "on_each_pair's_order": {"agree": 2, "disagree": 0, "too_close_to_tell": 1}, "mean_difference": 0.0567, "mean_absolute_difference_as_percent_of_the_mean_size": 5.7, "mean_absolute_difference_in_changes_between_members_as_percent_of_their_mean_size": 61.3}}}]}